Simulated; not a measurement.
{"formula": "Ba2RhO5", "space_group": "Pnma", "property": "magnetic ground state among collinear orders", "method": {"name": "r²SCAN", "program": "dft", "known_error": "On insulators without a U in our tests, it told rightly whether a magnet has a net moment or is an antiferromagnet in 124 of 135, missed measured ordered moments by 0.4 μB on average, and gave an order to 9 of 22 that really have none. Its competing phases and elements may have used any of our builds. Put on one zero, their energies agreed within 0.13 meV per atom in nine of ten, but about one magnetic run in fifty ended in another state."}, "notes": ["The moments are spins alone, and a site's is that within a sphere whose radius is about 0.4 of its atom's shortest bond. That holds only a third to three quarters of a 4d or 5d ion's spin.", "A label such as O1 counts that element's sites, in the structure's order."], "caution": "Some of these results are doubtful; see the notes after them.", "values": {"magnetic_order": "antiferromagnetic", "kind_of_order_is_decided_in_this_method": true, "net_moment_μB_per_formula_unit": 0.0, "site_moments_μB": {"Rh": [1.14, -1.14], "O1": [0.14, -0.14, 0.0], "O2": [0.23, -0.23], "O3": [0.31, -0.31], "O4": [0.27, -0.27]}, "list_of_orders": [{"order": "the ground state's order (spins opposed in half of the Rh–Rh pairs at 4.11 Å, none at 5.59 Å and all at 5.69 Å)", "energy_meV_per_magnetic_atom": -16.9}, {"order": "spins opposed in half of the Rh–Rh pairs at 4.11 Å, half at 5.59 Å and all at 5.69 Å", "energy_meV_per_magnetic_atom": -15.1}, {"order": "spins opposed in half of the Rh–Rh pairs at 4.11 Å, all at 5.59 Å and all at 5.69 Å", "energy_meV_per_magnetic_atom": -10.6}, {"order": "spins opposed in all of the Rh–Rh pairs at 4.11 Å, none at 5.59 Å and none at 5.69 Å", "energy_meV_per_magnetic_atom": -9.0}, {"order": "parallel spins", "energy_meV_per_magnetic_atom": 0}]}, "structure": {"cell": {"a": 7.322, "b": 5.683, "c": 11.484}, "sites": [["Ba", "4c", 0.019, 0.25, 0.2082], ["Ba", "4c", 0.33, 0.25, 0.9214], ["Rh", "4c", 0.3259, 0.25, 0.566], ["O", "4a", 0, 0, 0], ["O", "4c", 0.2066, 0.25, 0.4143], ["O", "4c", 0.4741, 0.25, 0.6983], ["O", "8d", 0.1777, 0.0083, 0.6205]], "relaxed_in": "r²SCAN", "starting_structure": "a calculated one from the Alexandria database"}, "ground_state": {"method": "r²SCAN", "program": "dft", "energy_above_hull_meV_per_atom": 13}, "notes_on_the_results": {"notes": ["By their coarse meshes of k-points, the list's energies can be several meV off.", "Spins are opposed in half of the Rh–Rh pairs at 4.11 Å and in none at 5.59 Å. The spins form (010) layers 2.8 Å apart, two up and two down. The pairs that O bridges at over 140° are Rh–O–Rh at 4.11 Å (180°), half opposed.", "This is the lowest state found from 11 collinear starts. The list's distances and energies, per Rh, are from rougher runs with fewer k-points, on the structure relaxed from parallel spins. With the two compared states relaxed and with the full k-points, this state lies 17.5 meV per Rh below parallel spins. The list leaves out further states, from −6.4 up.", "Without a U, the gap in r²SCAN of a compound with moments on an open d shell can be several times too narrow.", "The ground state leaves out spin–orbit coupling, which is strong on Rh, and can change or remove the moments, and with them the order and any gap."]}}